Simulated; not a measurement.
{"formula": "YbAgGe", "space_group": "P-62m", "property": "relaxed structure and ground state", "method": {"name": "BEEF-vdW", "program": "VASP 6.6.1", "in_general": "The crystal is relaxed with density functional theory in VASP, a plane-wave PAW code, using BEEF-vdW, a nonlocal van der Waals functional that was trained on molecules, solids and surfaces, with spin. DFT starts from a learned potential's guess (PET-MAD or PET-OMat) where that lies near the starting structure, and from the starting structure too where the guess goes far. A few collinear magnetic orders are tried wherever a moment survives, and the relaxation keeps the starting symmetry unless such an order lowers it. All this is at 0 K, for perfectly ordered crystals, without zero-point energy, spin–orbit coupling or a Hubbard U. VASP gives the energies, forces and stresses, and our own optimiser moves the atoms and the cell, with the stress corrected for the finite cutoff."}, "notes": ["Yb's 4f electrons are in the valence. Functionals often place such levels poorly, and we haven't tested BEEF-vdW on them."], "values": {"volume_Å3_per_atom": 21.76, "density_g_per_cm3": 8.99, "formation_energy_eV_per_atom": -0.441, "band_gap_eV": 0.0, "magnetic_order": "none"}, "structure": {"cell": {"a": 7.257, "c": 4.295}, "sites": [["Yb", "3f", 0.4204, 0, 0], ["Ag", "3g", 0.753, 0, 0.5], ["Ge", "1a", 0, 0, 0], ["Ge", "2d", "1/3", "2/3", 0.5]], "relaxed_in": "BEEF-vdW", "starting_structure": "a measured one from the Crystallography Open Database", "before_relaxation": {"space_group": "P-62m", "cell": {"a": 7.052, "c": 4.139}, "sites": [["Yb", "3f", 0.4184, 0, 0], ["Ag", "3g", 0.7499, 0, 0.5], ["Ge", "1a", 0, 0, 0], ["Ge", "2d", "1/3", "2/3", 0.5]]}}, "measured": ["Measured at an unlisted temperature: a = 7.052 Å and c = 4.139 Å (Zeitschrift für Kristallographie 212, 58, 1997; COD 8103393). The relaxed volume is 9.9% larger. In the measured cell, the relaxed fractional coordinates put every atom within 0.03 Å of its measured place."], "notes_on_the_results": {"notes": ["Relaxed YbAgGe: space group P-62m, 9 atoms in the primitive cell, 21.76 Å³ per atom, 8.99 g/cm³", "Neighbours: Yb has 5 Ge (1 at 3.05 and 4 at 3.06 Å) and 6 Ag (2 at 3.23 and 4 at 3.42 Å). Ag has 4 Ge (2 at 2.79 and 2 at 2.80 Å), 2 Ag at 3.10 Å and 6 Yb (2 at 3.23 and 4 at 3.42 Å). Ge1 has 6 Ag at 2.80 Å and 3 Yb at 3.05 Å. Ge2 has 3 Ag at 2.79 Å and 6 Yb at 3.06 Å. The shortest Yb–Yb distance is 3.76 Å.", "DFT ends in this structure both from the starting structure and from a learned potential's guess.", "Formation energy: −0.441 eV per atom, from fcc Yb (space group Fm-3m), fcc Ag (space group Fm-3m) and Ge (space group Fd-3m).", "Magnetism: no moments. No lower state came from starting with parallel spins.", "Band gap (BEEF-vdW): none, so it is a metal. The density of states at the Fermi level, averaged over about 0.1 eV, is 1.08 per eV per atom."]}, "run_times": {"this_calculation": ["VASP, BEEF-vdW single point, 5 runs (9 atoms): from 89 s (36 k-points, spin-polarised, light settings) to 5.5 min (200 k-points, spin-polarised, light settings) on 16 vCPUs, summing to 14 min.", "The learned potential PET-OMat, finite-difference Hessian to precondition DFT's relaxation, 2 runs (9 atoms): 12 s each on 4 vCPUs (AMD EPYC).", "VASP, BEEF-vdW relaxation, 2 runs (9 atoms): 7.3 min (54 k-points, 4 steps) and 14 min (112 k-points, 6 steps) on 16 vCPUs (AMD EPYC).", "VASP, BEEF-vdW single point with band energies (9 atoms, 324 k-points, bands at 78 k-points): 8.7 min on 16 vCPUs (AMD EPYC).", "Together these used 12 vCPU-hours."]}}